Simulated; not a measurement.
{"formula": "C4HN5", "space_group": "P2_1/c", "property": "electric field gradients and quadrupole couplings", "method": {"name": "r²SCAN+rVV10", "program": "dft", "known_error": "In our tests on 74 crystals, 83 quadrupole couplings of various elements lay typically 10% from the measured ones, and within 25% four times in five, though small ones can be far off."}, "notes": ["The gradients are for atoms at rest. Vzz is the tensor's principal value of largest size. A coupling is the size of eQVzz/h, for the isotope's tabulated quadrupole moment Q (Stone, IAEA, INDC(NDS)-0833, 2021). A site's number counts its element's sites in the structure's order.", "Our tests had no ²H, and no ¹⁴N in a molecule. Where water or a CH₃, NH₃ or NH₄ group turns, a measured coupling is an average, and can be far smaller.", "The remaining notes are on the crystal's structure and ground state.", "In a crystal of molecules, the gap in r²SCAN+rVV10 was typically 35 to 45% narrower than by G₀W₀ in our tests."], "structure": {"cell": {"a": 5.981, "b": 10.77, "c": 7.503, "beta": 93.9}, "sites": [["C", "4e", 0.0213, 0.1514, 0.3195], ["C", "4e", 0.1801, 0.7074, 0.2491], ["C", "4e", 0.1972, 0.0955, 0.2319], ["C", "4e", 0.2278, 0.0811, 0.0484], ["H", "4e", 0.3504, 0.0689, 0.6281], ["N", "4e", 0.0732, 0.1439, 0.4957], ["N", "4e", 0.2519, 0.0704, 0.8978], ["N", "4e", 0.2672, 0.0869, 0.5071], ["N", "4e", 0.3456, 0.7475, 0.8045], ["N", "4e", 0.3506, 0.0552, 0.3568]], "relaxed_in": "r²SCAN+rVV10", "starting_structure": "a measured one from the Crystallography Open Database"}, "values": {"sites": {"C1": {"Vzz_1e21_V_per_m2": -0.48, "asymmetry": 0.46}, "C2": {"Vzz_1e21_V_per_m2": -2.98, "asymmetry": 0.03}, "C3": {"Vzz_1e21_V_per_m2": 0.55, "asymmetry": 0.7}, "C4": {"Vzz_1e21_V_per_m2": -3.21, "asymmetry": 0.02}, "H": {"Vzz_1e21_V_per_m2": 3.0, "asymmetry": 0.13, "isotope": "2H", "quadrupole_coupling_size_MHz": 0.207, "highest_NQR_line_MHz": 0.162}, "N1": {"Vzz_1e21_V_per_m2": -9.38, "asymmetry": 0.39, "Vzz_axis": "at 65° to its shortest bond (to N)", "isotope": "14N", "quadrupole_coupling_size_MHz": 4.63, "highest_NQR_line_MHz": 3.93}, "N2": {"Vzz_1e21_V_per_m2": -8.0, "asymmetry": 0.17, "Vzz_axis": "towards a neighbouring C", "isotope": "14N", "quadrupole_coupling_size_MHz": 3.96, "highest_NQR_line_MHz": 3.13}, "N3": {"Vzz_1e21_V_per_m2": 5.87, "asymmetry": 0.6, "Vzz_axis": "at 89° to the line to its nearest atom, an H", "isotope": "14N", "quadrupole_coupling_size_MHz": 2.9, "highest_NQR_line_MHz": 2.61}, "N4": {"Vzz_1e21_V_per_m2": -8.5, "asymmetry": 0.16, "Vzz_axis": "towards a neighbouring C", "isotope": "14N", "quadrupole_coupling_size_MHz": 4.2, "highest_NQR_line_MHz": 3.32}, "N5": {"Vzz_1e21_V_per_m2": -9.26, "asymmetry": 0.37, "Vzz_axis": "at 65° to its shortest bond (to N)", "isotope": "14N", "quadrupole_coupling_size_MHz": 4.58, "highest_NQR_line_MHz": 3.86}}}, "ground_state": {"method": "r²SCAN+rVV10", "program": "dft", "energy_above_hull_meV_per_atom": 453, "magnetic_order": "none"}, "notes_on_the_results": {"notes": ["By Löwdin's projections, N1's p orbital along the axis of Vzz holds 1.53 electrons, and the two across it 1.09 each on average; N4's p orbital along the axis of Vzz holds 1.50 electrons, and the two across it 1.08 each on average; N5's p orbital along the axis of Vzz holds 1.53 electrons, and the two across it 1.08 each on average. These counts move charge from anions to cations, so they compare only between sites with like neighbours, and to about 0.03 electron. In our tests such counts followed large changes of a gradient, but not always those of about 10%.", "The remaining notes are on the crystal's structure and ground state.", "Its volume ends 5% smaller than in the measured structure from which it began. The calculation leaves out thermal and zero-point expansion."]}, "run_times": {"this_property": ["r²SCAN+rVV10 single point with electric field gradients (40 atoms, 80 k-points): 13 s on 16 vCPUs (AMD EPYC).", "r²SCAN+rVV10 single point (40 atoms, 80 k-points): 18 s on 16 vCPUs (AMD EPYC).", "Together these used 8.3 vCPU-minutes."]}}